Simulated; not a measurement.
{"formula": "CuZnGaSe3", "space_group": "Cm", "property": "spontaneous polarisation and its reversal", "method": {"name": "r²SCAN, by the Berry phase along a path from a relaxed non-polar structure, at 0 K", "program": "The DFT code, with our own scripts for that structure, the path, the branch and the barrier", "known_error": "The error of these figures isn't known, since our tests against measurement counted no such run."}, "notes": ["Of four far references that were found, DFT was given only the nearest two.", "References were sought only in the crystal's primitive cell. An antipolar order that needs a larger cell wasn't tried, and could lie far lower, even below the crystal.", "The search can miss a real ferroelectric, as in our tests it did NaNO₂, which reverses by turning its groups.", "The remaining notes are on the crystal's structure and ground state.", "r²SCAN puts Cu's and Ag's filled d levels too high, so such a compound's gap is typically 0.6 to 1.1 eV too narrow, and can close."], "caution": "Some of these results are doubtful; see the notes after them.", "structure": {"cell": {"a": 13.153, "b": 3.971, "c": 5.63, "beta": 115.33}, "sites": [["Cu", "2a", 0, 0, 0], ["Zn", "2a", 0.3358, 0, 0.3422], ["Ga", "2a", 0.6635, 0, 0.6838], ["Se", "2a", 0.1636, 0, 0.4212], ["Se", "2a", 0.4996, 0, 0.763], ["Se", "2a", 0.8347, 0, 0.0857]], "relaxed_in": "r²SCAN", "starting_structure": "a calculated one from the Materials Project"}, "values": {"spontaneous_polarisation_μC_per_cm2": null, "switching_barrier_upper_bound_meV_per_atom": null, "polar_well_depth_upper_bound_meV_per_atom": null, "ideal_switching_field_upper_bound_MV_per_cm": null}, "ground_state": {"method": "r²SCAN", "program": "dft", "energy_above_hull_meV_per_atom": 15, "magnetic_order": "none"}, "notes_on_the_results": {"notes": ["This run failed a check, so its figures are only in these notes, as calculated, and aren't given as values. The route that was found is so long and so high that it says little of the crystal's own polarisation.", "The polarisation came out as 43.9 μC/cm², along [0.23 0 1]. The polarisation is the change from the reference, a non-polar structure halfway to the reversed crystal, on the one branch that the Berry phase follows over 10 points of a path from there to the crystal, which are interpolated and not relaxed. It is the charge that this route carries, and one that moves other atoms, or turns whole molecules, can give another size or the opposite sign.", "Relaxed with its symmetry held, the reference has space group P-1, and came out 575 meV per atom above the crystal.", "With its own axes and origin, it has a = 4.569 Å, b = 5.079 Å, c = 7.102 Å, alpha = 76.9°, beta = 71.89° and gamma = 84.02°, with Cu at 1a (0, 0, 0), Zn at 1b (0, 0, 0.5), Ga at 1e (0.5, 0.5, 0), Se at 1f (0.5, 0, 0.5) and Se at 2i (0.0646, 0.6302, 0.2286).", "From the reference to the crystal, the crystal's sites move along the polarisation by Cu −0.55, Zn +1.21, Ga +0.57, Se1 −0.23, Se2 +0.25 and Se3 −0.02 Å, measured from the mean of the Se atoms. The largest shift in any direction is 1.40 Å, of Zn.", "Barrier to reversal: 575 meV per atom, since the reference is the top of the path. Another route could be easier.", "Ideal switching field: 205 MV/cm, from the path's steepest slope of the energy against the polarisation, with the whole crystal turning over at once. Real crystals switch at far lower fields, by moving the walls between domains, if they don't break down first.", "The path has a gap at every point that was calculated, and the reference's is 0.52 eV.", "The search found only far references, which take a large shear, or a shift of over 1.2 Å for some atom or 0.56 Å as a root mean square. A real crystal may well not switch by so long a route.", "A path with a barrier of over 300 meV per atom doesn't show that a field could reverse the crystal."]}, "run_times": {"this_property": ["The learned potential PET-OMat, screening of polarisation-switching paths (6 atoms, 4 paths): 24 s on 4 vCPUs (AMD EPYC).", "r²SCAN relaxation, 6 runs (6 atoms): from 9 s (144 k-points, 2 steps) to 32 s (180 k-points, 21 steps) on 16 vCPUs (AMD EPYC), summing to 2.0 min.", "r²SCAN single point with band energies (6 atoms, 168 k-points, bands at 455 k-points): 13 s on 16 vCPUs (AMD EPYC).", "r²SCAN single point with band energies, 2 runs (6 atoms, 168 k-points): 15 s (bands at 15 k-points) and 16 s (bands at 52 k-points) on 4 vCPUs (AMD EPYC).", "r²SCAN single point with Berry-phase polarisation, 9 runs (6 atoms, 567 k-points): 36 to 56 s each on 16 vCPUs (AMD EPYC), summing to 6.9 min.", "r²SCAN single point with Berry-phase polarisation (6 atoms, 567 k-points): 1.7 min on 4 vCPUs (AMD EPYC).", "Together these used 2.6 vCPU-hours."]}}